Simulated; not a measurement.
{"formula": "K2Ba2O3", "space_group": "C2/m", "property": "refractive index and optical absorption", "method": {"name": "r²SCAN+rVV10 by independent particles, moved to HSE06's gap, without excitons, local fields, phonons or spin–orbit coupling", "program": "dft", "known_error": "In our tests on 54 crystals with direct gaps over 1.2 eV, it missed the refractive index measured below the gap by 3% on average, while Abbe numbers were about a quarter too high, and absorption near the edge was often only half the measured."}, "notes": ["The onsets share the error of HSE06's gap. In our tests on 150 semiconductors to which it gave 1 to 4 eV, HSE06 missed the measured gap by 0.3 eV on average, and was up to about 1 eV too narrow in ionic ones.", "The remaining notes are on the crystal's structure and ground state.", "The gap in r²SCAN+rVV10 is typically 20 to 30% too narrow, by our tests."], "caution": "The crystal's structure or ground state is in some doubt; see the notes after the results.", "structure": {"cell": {"a": 13.156, "b": 3.906, "c": 6.727, "beta": 105.27}, "sites": [["K", "4i", 0.1568, 0, 0.3576], ["Ba", "4i", 0.3765, 0, 0.102], ["O", "2a", 0, 0, 0], ["O", "4i", 0.2327, 0, 0.7703]], "relaxed_in": "r²SCAN+rVV10", "starting_structure": "a calculated one from the Alexandria database"}, "values": {"refractive_index_at_long_wavelengths": 1.82, "electronic_permittivity": 3.33, "refractive_index_at_589_nm": 1.91, "refractive_index_at_589_nm_by_polarisation": {"along b": 1.83, "at 35° from a": 1.84, "at 51° from c": 2.05}, "birefringence_at_long_wavelengths": 0.16, "birefringence_at_589_nm": 0.217, "abbe_number": null, "onset_of_direct_absorption_at_1_per_μm_eV": 2.71, "onset_above_band_gap_eV": 0.45, "onset_of_direct_absorption_at_10_per_μm_eV": 3.47, "direct_absorption_at_589_nm_per_μm": 0, "efficiency_of_an_ideal_solar_cell_0.5_μm_thick_by_direct_absorption_percent": 6.9}, "ground_state": {"method": "r²SCAN+rVV10", "program": "dft", "energy_above_hull_meV_per_atom": 50, "magnetic_order": "none"}, "notes_on_the_results": {"notes": ["Every transition is moved up by 1.06 eV, which makes the least direct gap 2.66 eV, as in HSE06. The band gap in HSE06 is 2.26 eV, and without phonons nothing is absorbed between the two.", "The transition across r²SCAN+rVV10's least direct gap, at Γ, is weak: its Kane energy 2|p|²/m is 0.28 eV, as a mean over polarisations. No transition at that point up to 3.0 eV higher has a mean Kane energy of 1 eV.", "Some polarisation reaches 1 per μm at 2.66 eV, and at 2.98 eV all of them do, a spread of 0.32 eV. The first polarisation lies along b and the last at 44° from c, 90° apart.", "Up to 10 eV, the mean ε₂, smoothed by 0.1 eV, has peaks of 2.2 at 3.9 eV, 1.9 at 5.9 eV and 3.3 at 9.2 eV.", "The mean index rises by 0.0966 from 656 to 486 nm, for an Abbe number of 9.4, which doesn't count, since the crystal absorbs at or near those wavelengths.", "Sunlight (AM1.5G) offers 9.6 mA/cm² above the band gap of 2.26 eV, of which a film 500 nm thick on a mirror, with no reflection at its front, absorbs 3.9 by direct transitions. With only the radiative loss of a perfect absorber with that gap, a film's efficiency would be 6.9%. With so indirect a gap a real film also absorbs with a phonon's help, as silicon does, and could be far more efficient.", "The remaining notes are on the crystal's structure and ground state.", "Learned potentials relaxed some other structures of this formula and put them higher, and DFT didn't calculate them, so one may still be lower."]}, "run_times": {"this_property": ["HSE06 single point with band energies (7 atoms, 96 k-points, bands at 3 k-points): 10 s on 16 vCPUs (Intel Xeon).", "r²SCAN+rVV10 single point with independent-particle optics (7 atoms, 120 k-points, 60-point k-mesh for the optics, 70 bands, k·p interpolation between the k-points): 29 s on 4 vCPUs (Intel Xeon).", "r²SCAN+rVV10 single point with independent-particle optics (7 atoms, 120 k-points, 1 k-point for the optics, 23 empty bands): 26 s on 4 vCPUs (Intel Xeon).", "Together these used 6.3 vCPU-minutes."]}}